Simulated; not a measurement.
{"formula": "Li2YAsO", "space_group": "P4/mmm", "property": "effective masses", "method": {"name": "r²SCAN without spin–orbit coupling or phonons, as the bare bands' conductivity masses, averaged over each edge's carriers at 300 K", "program": "The DFT code and BoltzTraP2 26.3.1", "known_error": "In our tests against HSE06 with spin–orbit coupling, r²SCAN's mean masses were 8% off for the electrons of 12 semiconductors and 13% off for the holes of nine, which were mostly too light."}, "notes": ["A carrier's mass is the harmonic mean over directions.", "The distance to the next band is the least at one k-point, among the states within 0.1 eV of the edge."], "caution": "The crystal's structure or ground state is in some doubt; see the notes after the results.", "structure": {"cell": {"a": 4.092, "c": 4.559}, "sites": [["Li", "2e", 0, 0.5, 0.5], ["Y", "1a", 0, 0, 0], ["As", "1c", 0.5, 0.5, 0], ["O", "1b", 0, 0, 0.5]], "relaxed_in": "r²SCAN", "starting_structure": "a calculated one from the Alexandria database"}, "values": {"electron_mass_mₑ": 0.079, "electron_masses_by_direction_mₑ": {"in the ab plane": 0.053, "along c": 10}, "electron_density_of_states_mass_mₑ": 0.25, "effective_density_of_conduction_states_at_300_K_per_cm3": 3.2e+18, "conduction_bottom_at": "Z", "distance_to_the_next_conduction_band_eV": 2.7, "hole_mass_mₑ": 0.16, "hole_masses_by_direction_mₑ": {"in the ab plane": 0.11, "along c": 25}, "hole_density_of_states_mass_mₑ": 1.3, "effective_density_of_valence_states_at_300_K_per_cm3": 3.6e+19, "valence_top_at": "Z", "distance_to_the_next_valence_band_eV": 0.0}, "ground_state": {"method": "r²SCAN", "program": "dft", "energy_above_hull_meV_per_atom": 36, "magnetic_order": "none"}, "notes_on_the_results": {"notes": ["Two bands meet at the valence top, to within 5 meV.", "The remaining notes are on the crystal's structure and ground state.", "In r²SCAN, a gap as narrow as this crystal's is often half the real one, or less."]}, "run_times": {"this_property": ["r²SCAN single point with band energies, 6 runs (5 atoms, 288 k-points): from 7 s (bands at 234 k-points) to 10 s (bands at 320 k-points) on 4 vCPUs (Intel Xeon), summing to 53 s.", "BoltzTraP2, band interpolation and Boltzmann transport (5 atoms, 3 bands, 631 irreducible k-points): 50 s on 4 vCPUs (Intel Xeon).", "Together these used 6.9 vCPU-minutes."]}}